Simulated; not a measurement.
{"formula": "NdGaO3", "space_group": "Pnma", "property": "the electronic and static permittivities, Born charges and optical vibrations at Γ", "method": {"name": "the dielectric response, starting from the crystal as relaxed in BLYP", "program": "our DFT code", "run_in": "BLYP", "as_run": ["Our DFT code calculated the response to a field and the vibrations at Γ by perturbation theory in BLYP, for the relaxed crystal."], "by_quantity": ["birefringence: BLYP, of the electrons alone, at long wavelengths; in size", "refractive index: BLYP, of the electrons alone, at long wavelengths"], "in_general": "Perturbation theory gives the electronic permittivity and, except in most magnets, the Born charges. Where it can't take the ground state's functional, another stands in. Harmonic vibrations give the ions' part. Against measurements, r²SCAN's electronic permittivity was typically 5% off (HSE06's 2%), at worst 31% high or 66% low, and the top frequency 3%. Across 120 crystals, r²SCAN's static permittivity was typically 4% off below 20, and 21% above. Our DFT code gives the electrons' response and force constants. A repeat uses VASP. Our own scripts take slopes where runs give only forces or Berry phases, impose symmetry and sum rules, find the modes, and apply Gonze and Lee's formulas.", "caveats": ["Our PAW files hold the 4f electrons of Nd in the core, as those of a trivalent ion, so its 4f moments and levels are left out unless a method treats that shell by name."]}, "notes": ["Our DFT code calculated the response to a field and the vibrations at Γ by perturbation theory in BLYP, for the relaxed crystal."], "values": {"electronic_permittivity": 4.84, "static_permittivity": 25.1, "refractive_index": 2.199, "birefringence": 0.037, "lowest_optical_vibration_at_Γ_in_cm⁻¹": 86, "highest_vibration_at_Γ_without_the_longitudinal_shift_in_cm⁻¹": 595, "highest_vibration_at_Γ_with_the_longitudinal_shift_in_cm⁻¹": 595}, "structure": {"cell": {"a": 5.707, "b": 7.881, "c": 5.524}, "sites": [["Nd", "4c", 0.0554, 0.25, 0.4864], ["Ga", "4a", 0, 0, 0], ["O", "4c", 0.4748, 0.25, 0.5898], ["O", "8d", 0.2043, 0.5476, 0.7068]], "relaxed_in": "BLYP", "starting_structure": "a measured one from the Crystallography Open Database"}, "notes_on_the_results": {"notes": ["Electronic permittivity ε∞, with the ions held: 4.85 along a, 4.75 along b and 4.91 along c, with a mean of 4.84. Well below the gap and above the vibrations, the mean gives a refractive index of 2.199, and the birefringence is 0.037.", "Born charges in e, as means over directions: Nd +4.01, Ga +3.44, O1 −2.49 (principal values −2.73, −2.73 and −2.01), O2 −2.48 (principal values −2.84, −2.39 and −2.22).", "Static permittivity, with the ions free and the cell held: 24.7 along a, 24.2 along b and 26.3 along c, with a mean of 25.1. Of the 20.2 that the ions add to the mean, 3.81 comes from the vibration at 249 cm⁻¹ (kinetic energy 50% Ga and 46% O), 2.69 from that at 211 cm⁻¹ (63% Ga and 27% O) and 2.30 from that at 228 cm⁻¹ (62% Ga and 38% O). The lowest vibration that adds 0.1 or more is at 105 cm⁻¹ (69% Nd and 29% Ga), and adds 0.20. The polar vibrations' mean frequency, weighted by what each adds and taken over inverse squares, is 216 cm⁻¹.", "Optical vibrations at Γ, without the longitudinal shift, run from 86 to 595 cm⁻¹, and number 57. The lowest one's kinetic energy is 85% Nd, and the highest one's 100% O. With the field that a long polar wave brings, the polar vibrations reach 570 cm⁻¹ at most, so the highest frequency is still the 595 of one that isn't polar."]}, "run_times": {"this_calculation": ["Our DFT code, BLYP DFPT Γ-point phonons, permittivity and Born charges with their ground state (20 atoms, 36 k-points, 144-point k-mesh for the field's response in a reduced basis): 99 s on 16 vCPUs (AMD EPYC)."]}}